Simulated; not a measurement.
{"title": "On GaF₃(01-12) with one added GaF₃ unit, one Ga atom takes 1 Br in exchange for the surface's halide", "sort": "ligand exchange", "process": "A model of a step in thermal atomic layer etching. Materials and reagents are varied systematically, so this pair needn't be a known or workable etch.", "surface": "GaF₃(01-12) with one added GaF₃ unit. The reacting atom is the added Ga. It starts with 6 F as neighbours, of which 1 F is terminal.", "notation": "Each energy is that of its equation's right side less the left, so it's negative where energy is released. What isn't in square brackets is a gas.", "series": [{"series": "On fluorides and fluorinated surfaces, a metal atom takes 1 Br in exchange for the surface's halide", "what_changes": "the surface", "here": "GaF₃(01-12) with one added GaF₃ unit"}, {"series": "On surfaces of GaF₃, a metal atom takes 1 Br in exchange for the surface's halide", "what_changes": "the face or the site", "here": "GaF₃(01-12) with one added GaF₃ unit"}, {"series": "On GaF₃(01-12) with one added GaF₃ unit, one Ga atom takes 1 of an anionic ligand in exchange for the surface's halide", "what_changes": "the ligand", "here": "Br"}, {"series": "On GaF₃(01-12) with one added GaF₃ unit, one Ga atom takes one Br after another", "what_changes": "their number", "here": 1}], "method": {"slab": "The slab was cut from the crystal, at r²SCAN+rVV10's lattice, as a stoichiometric and nonpolar one whose ending the learned potential PET-MAD chose. Both its sides were relaxed in r²SCAN+rVV10 before its lowest atoms were held. One formula unit was then put on top, in the lowest place that the potential found, as a model of a rough surface. For this record DFT relaxed all but the 56 held atoms of the slab's 196 (Ga₄₉F₁₄₇), in a periodic cell of 14.21 by 14.21 Å at 86° (2.01 nm²) that is 32.5 Å high.", "dft": "Plane-wave PAW DFT in our DFT code, with a cutoff of 570 eV (around which the plane waves fade out), the Γ point alone, Gaussian smearing of 0.02 eV and a dipole correction. Each gas is one molecule in a box, at the same cutoff. Structures were converged on r²SCAN+rVV10's own forces, to 0.03 eV/Å unless a doubt says otherwise, by our optimiser, in which a learned potential only chooses the next point. Each energy is then a single point with a search for lower electronic states, magnetic ones included. The values in HSE06-D3(BJ), rev-vdW-DF2, RPBE and ωB97M-V are such single points on r²SCAN+rVV10's structures, and not those methods' own minima or saddles. RPBE has no dispersion term, so can put a state that dispersion binds, as it does a large adsorbed molecule, far too high. VASP 6.6.1 repeated r²SCAN+rVV10's single points, with its own PAW datasets and a cutoff of 600 eV.", "search": "Each changed surface was searched with the potential PET-MAD-S 1.6, learned from r²SCAN without spin, with D3(BJ) added, in 144 to 480 relaxations from random starts, short hot dynamics, ligands placed anew and hops of anions. Only forms in which every ligand is whole and bonded to the reacting atom, and no other metal atom has moved by over 1.6 Å, were counted. Those counts include a deeper search, from new starts and with more moves of anions, for the surface without its Ga atom and 3 F. The vacancy was also searched without the limit on moves, which gained 0.1 eV at most. Molecules' shapes and spins were searched with the learned potential OrbMol-v2. DFT relaxed the lowest one or few of each, and its own lowest is given. A lower form may exist.", "crystal": "The bulk crystal is GaF₃ in the space group R-3c, relaxed in r²SCAN+rVV10, with a 5×5×5 mesh of k-points."}, "known_errors": ["This sort missed our check against the temperatures at which chlorosilanes and TiCl₄ begin to etch fluoride powders, which tests only an order. Over 17 cases, the energy of an atom's whole removal from one flat face in r²SCAN+rVV10 put 28 of 38 like pairs (74%) in the measured order, where the mark was 75% and chance gives 50%. Those cases rest on seven slabs, and no other ligand or sort of surface was tested.", "A search with twice the effort and another seed led DFT to a form of one of the changed surfaces over 0.1 eV lower in 11 of 46 repeated cases (by up to 1.33 eV). Those repeats were made without any deeper search. On halides, slabs with 1.5 to 2.1 times the atoms changed 12 cases' energies by 0.076 eV on average (2.1% of their mean size), and by at most 0.22. VASP, on the same structures and where it found the same total moments, changed 26 cases' energies by 0.035 eV on average (1.3% of their mean size), and by at most 0.18. A finer k-mesh changed 24 cases' energies by 0.007 eV on average (0.2% of their mean size), and by at most 0.08.", "With two or more ligands on the atom, one search alone can miss a far lower form. ", "Molecules and crystals passed our check of the changes between like cases, against measured or tabulated enthalpies, which include the vibrations that these energies lack. r²SCAN+rVV10's mean errors, with their shares of the enthalpies' mean size, were 0.17 eV (5%) for 19 sublimations of halides, 0.10 eV (9%) for 13 gaseous dimers and adducts, 0.31 eV (33%) for 9 gas reactions that each exchange two to four F for Cl (half of it from InF₃ alone) and 0.33 eV (35%) for 4 reactions that form gaseous acetylacetonates. In the first two groups its values mostly lie above the enthalpies. On r²SCAN+rVV10's structures the four shares were 4, 8, 50 and 52% in HSE06-D3(BJ); 11, 10, 39 and 46% in rev-vdW-DF2; 43, 42, 41 and 53% in RPBE; 4, 5, 35 and 24% in ωB97M-V.", "Energies are electronic ones, extrapolated to no smearing, with no zero-point, thermal or entropy terms and no spin–orbit coupling. They hold for this slab and coverage, and the slab's size wasn't varied for this case.", "These are differences between minima. No barrier was calculated, nor any decomposition of the ligands, and each gas is the one written molecule, though some would condense or form larger ones."], "values": [{"quantity": "energy to take up the last ligand from its acid", "definition": "[the starting surface] + HBr → [the surface with 1 Br on its Ga atom and 1 F fewer] + HF", "eV": {"r²SCAN+rVV10": -0.43, "HSE06-D3(BJ)": -0.57, "rev-vdW-DF2": -0.47, "RPBE": -0.47, "ωB97M-V": -0.49, "r²SCAN+rVV10 in VASP": -0.46}, "agreement": "The 4 methods with dispersion agree on the sign, and span 0.14 eV, or 33% of r²SCAN+rVV10's value. RPBE, without dispersion, has the same sign as r²SCAN+rVV10."}, {"quantity": "energy for the atom to leave with its ligands", "definition": "[the surface with 1 Br on its Ga atom and 1 F fewer] → [the surface without its Ga atom and 3 F] + GaF₂Br", "eV": {"r²SCAN+rVV10": 2.86, "HSE06-D3(BJ)": 2.42, "rev-vdW-DF2": 2.08, "RPBE": 0.86, "ωB97M-V": 2.71, "r²SCAN+rVV10 in VASP": 2.89}, "agreement": "The 4 methods with dispersion agree on the sign, and span 0.78 eV, or 27% of r²SCAN+rVV10's value. RPBE, without dispersion, has the same sign as r²SCAN+rVV10."}, {"quantity": "energy for the atom to leave as its plain halide", "definition": "[the starting surface] → [the surface without its Ga atom and 3 F] + GaF₃", "eV": {"r²SCAN+rVV10": 3.0, "HSE06-D3(BJ)": 2.49, "rev-vdW-DF2": 2.16, "RPBE": 0.95, "ωB97M-V": 2.8, "r²SCAN+rVV10 in VASP": 3.02}, "agreement": "The 4 methods with dispersion agree on the sign, and span 0.84 eV, or 28% of r²SCAN+rVV10's value. RPBE, without dispersion, has the same sign as r²SCAN+rVV10."}, {"quantity": "energy of the whole removal from this site", "definition": "[the starting surface] + HBr → [the surface without its Ga atom and 3 F] + GaF₂Br + HF", "eV": {"r²SCAN+rVV10": 2.43, "HSE06-D3(BJ)": 1.85, "rev-vdW-DF2": 1.6, "RPBE": 0.39, "ωB97M-V": 2.23, "r²SCAN+rVV10 in VASP": 2.43}, "agreement": "The 4 methods with dispersion agree on the sign, and span 0.83 eV, or 34% of r²SCAN+rVV10's value. RPBE, without dispersion, has the same sign as r²SCAN+rVV10."}, {"quantity": "energy of the whole removal from the bulk crystal", "definition": "[one Ga atom's share of the bulk crystal] + HBr → GaF₂Br + HF", "eV": {"r²SCAN+rVV10": 2.36, "HSE06-D3(BJ)": 1.9, "rev-vdW-DF2": 1.66, "RPBE": 0.59, "ωB97M-V": 2.18}, "agreement": "The 4 methods with dispersion agree on the sign, and span 0.70 eV, or 30% of r²SCAN+rVV10's value. RPBE, without dispersion, has the same sign as r²SCAN+rVV10."}, {"quantity": "dimerisation energy of the product", "definition": "2 GaF₂Br → (GaF₂Br)₂", "eV": {"r²SCAN+rVV10": -1.82, "HSE06-D3(BJ)": -1.63, "rev-vdW-DF2": -1.46, "RPBE": -1.08, "ωB97M-V": -1.72, "r²SCAN+rVV10 in VASP": -1.82}, "agreement": "The 4 methods with dispersion agree on the sign, and span 0.36 eV, or 20% of r²SCAN+rVV10's value. RPBE, without dispersion, has the same sign as r²SCAN+rVV10."}, {"quantity": "energy to take up the last ligand from another reagent", "definition": "[the starting surface] + SiBr₄ → [the surface with 1 Br on its Ga atom and 1 F fewer] + SiFBr₃", "eV": {"r²SCAN+rVV10": -0.98, "HSE06-D3(BJ)": -0.97, "rev-vdW-DF2": -0.96, "RPBE": -0.93, "ωB97M-V": -1.02, "r²SCAN+rVV10 in VASP": -1.0}, "agreement": "The 4 methods with dispersion agree on the sign, and span 0.06 eV, or 6% of r²SCAN+rVV10's value. RPBE, without dispersion, has the same sign as r²SCAN+rVV10."}, {"quantity": "energy of the whole removal from this site by that reagent", "definition": "[the starting surface] + SiBr₄ → [the surface without its Ga atom and 3 F] + GaF₂Br + SiFBr₃", "eV": {"r²SCAN+rVV10": 1.88, "HSE06-D3(BJ)": 1.45, "rev-vdW-DF2": 1.12, "RPBE": -0.07, "ωB97M-V": 1.69, "r²SCAN+rVV10 in VASP": 1.89}, "agreement": "The 4 methods with dispersion agree on the sign, and span 0.76 eV, or 40% of r²SCAN+rVV10's value. RPBE, without dispersion, has the opposite sign to r²SCAN+rVV10."}], "states": {"about": "All of these are r²SCAN+rVV10's, unless a key names another method. An atom's number is its place in the cell, and a bonded neighbour is any atom within about 1.3 times the sum of the covalent radii. A slab's gap and edges are those of the whole thin slab at its k-points, surface states and underside included, so they aren't the material's own. Where a molecule has no bound empty level, its LUMO is a state of its box. The dipole is the whole cell's, and is positive where its positive end is on top. Numbers differ from state to state. Positions are those of the reacting atom, its ligands and their bonded neighbours, or of the atoms around a vacancy, with the vacuum along +z.", "each": [{"state": "the starting surface", "formula": "Ga₄₉F₁₄₇", "bonded_neighbours_Å": {"Ga193": "F195 1.72, F194 1.91, F196 1.93, F177 1.97, F184 1.98, F172 2.29"}, "bonds_that_tie_it_to_the_surface_Å": {"Ga193": [1.91, 1.93, 1.97, 1.98, 2.29]}, "bader_charges_e": {"Ga193": 2.18}, "gap_eV": {"r²SCAN+rVV10": 4.47, "HSE06-D3(BJ)": 6.02}, "band_edges_from_the_vacuum_eV": {"r²SCAN+rVV10": {"highest_filled": -10.18, "lowest_empty": -5.71}, "HSE06-D3(BJ)": {"highest_filled": -11.37, "lowest_empty": -5.35}}, "dipole_e_Å": 0.08, "positions_Å": "F172 0.56 9.53 14.96; F177 -1.67 8.30 16.71; F184 1.10 10.98 16.79; Ga193 -0.15 9.48 17.13; F194 -1.40 10.79 16.54; F195 -0.20 9.50 18.85; F196 1.08 8.05 16.71"}, {"state": "the surface with 1 Br on its Ga atom and 1 F fewer", "formula": "Ga₄₉BrF₁₄₆", "other_starts_relaxed_by_dft_lie_higher_by_eV": [0.0, 0.13, 0.13], "bonded_neighbours_Å": {"Ga192": "F193 1.92, F195 1.94, F177 1.99, F194 2.00, Br196 2.23"}, "bonds_that_tie_it_to_the_surface_Å": {"Ga192": [1.92, 1.94, 1.99, 2.0]}, "ligands'_bonds_to_metal_atoms_Å": ["Br: Br196–Ga192 2.23"], "rise_from_its_starting_place_Å": 0.1, "bader_charges_e": {"Ga192": 1.96, "Br196": -0.44}, "gap_eV": {"r²SCAN+rVV10": 2.89, "HSE06-D3(BJ)": 3.83}, "band_edges_from_the_vacuum_eV": {"r²SCAN+rVV10": {"highest_filled": -8.32, "lowest_empty": -5.43}, "HSE06-D3(BJ)": {"highest_filled": -8.9, "lowest_empty": -5.07}}, "dipole_e_Å": 0.39, "positions_Å": "F177 -1.69 8.30 16.72; Ga192 -0.17 9.48 17.23; F193 -1.40 10.78 16.54; F194 1.09 10.96 16.79; F195 1.05 8.07 16.70; Br196 -0.21 9.48 19.46"}, {"state": "HBr", "formula": "HBr", "bonded_neighbours_Å": {"H1": "Br2 1.42"}, "bader_charges_e": {"H1": 0.13, "Br2": -0.13}}, {"state": "HF", "formula": "HF", "bonded_neighbours_Å": {"H1": "F2 0.92"}, "bader_charges_e": {"H1": 0.72, "F2": -0.72}}, {"state": "the surface without its Ga atom and 3 F", "formula": "Ga₄₈F₁₄₄", "other_starts_relaxed_by_dft_lie_higher_by_eV": [0.28, 0.46], "bonded_neighbours_Å": {"F172": "Ga44 1.84, Ga48 1.94", "F184": "Ga48 1.74", "F177": "Ga15 1.74", "Ga44": "F173 1.83, F96 1.84, F172 1.84, F171 1.85, F175 1.85", "Ga29": "F78 1.83, F135 1.84, F116 1.84, F77 1.85, F97 1.85"}, "gap_eV": {"r²SCAN+rVV10": 4.49, "HSE06-D3(BJ)": 6.03}, "dipole_e_Å": 0.01, "positions_Å": "Ga29 -2.14 11.32 14.68; Ga44 1.17 7.77 14.68; F172 1.01 9.45 15.44; F177 -2.69 8.33 16.70; F184 1.10 11.87 16.70"}, {"state": "GaF₂Br", "formula": "GaBrF₂", "bonded_neighbours_Å": {"Ga1": "F3 1.72, F2 1.72, Br4 2.22"}, "bader_charges_e": {"Ga1": 1.83, "F2": -0.7, "F3": -0.7, "Br4": -0.43}, "homo_lumo_gap_eV": {"r²SCAN+rVV10": 5.43, "HSE06-D3(BJ)": 6.3}, "positions_Å": "Ga1 8.11 7.86 7.89; F2 8.45 9.54 7.93; F3 7.10 7.34 6.59; Br4 8.90 6.45 9.41"}, {"state": "GaF₃", "formula": "GaF₃", "bonded_neighbours_Å": {"Ga1": "F4 1.72, F2 1.72, F3 1.72"}, "bader_charges_e": {"Ga1": 2.07, "F4": -0.69}}, {"state": "(GaF₂Br)₂", "formula": "Ga₂Br₂F₄", "bonded_neighbours_Å": {"Ga1": "F2 1.72, F7 1.90, F3 1.90, Br4 2.22", "Ga5": "F6 1.72, F3 1.90, F7 1.90, Br8 2.22"}, "bader_charges_e": {"Ga1": 1.88, "Ga5": 1.88, "F7": -0.74, "Br8": -0.44}}, {"state": "SiBr₄", "formula": "SiBr₄", "bonded_neighbours_Å": {"Si1": "Br4 2.19, Br3 2.19, Br5 2.19, Br2 2.19"}, "bader_charges_e": {"Si1": 2.72, "Br5": -0.68}}, {"state": "SiFBr₃", "formula": "SiBr₃F", "bonded_neighbours_Å": {"Si1": "F2 1.58, Br3 2.18, Br4 2.18, Br5 2.18"}, "bader_charges_e": {"Si1": 2.94, "F2": -0.86, "Br5": -0.69}}]}, "run_times": ["r²SCAN+rVV10 relaxation in our DFT code, with the learned potential PET-MAD choosing the steps, 11 runs (192 to 196 atoms): 109 to 380 s each on 16 vCPUs (AMD EPYC, Intel Xeon).", "r²SCAN+rVV10 single point in our DFT code, with a search for lower electronic states, 11 runs (192 to 196 atoms): 132 to 470 s each on 16 vCPUs (AMD EPYC, AMD EPYC 9755, Intel Xeon, Intel Xeon 6975P-C).", "search for low forms with the learned potential PET-MAD and D3(BJ), 6 runs (192 to 196 atoms): 2,138 to 5,739 s each on 16 vCPUs (AMD EPYC, Intel Xeon).", "rev-vdW-DF2 single point in our DFT code, with a search for lower electronic states, 4 runs (192 to 196 atoms): 103 to 165 s each on 16 vCPUs (AMD EPYC, AMD EPYC 9755, Intel Xeon).", "RPBE single point in our DFT code, with a search for lower electronic states, 4 runs (192 to 196 atoms): 83 to 146 s each on 16 vCPUs (AMD EPYC, Intel Xeon).", "HSE06-D3(BJ) single point in our DFT code, with a search for lower electronic states, 3 runs (192 to 196 atoms): 747 to 936 s each on 16 vCPUs (Intel Xeon).", "a run of our DFT code that needed more memory, 3 runs (192 to 196 atoms): 757 to 2,303 s each on 16 vCPUs (AMD EPYC, Intel Xeon).", "ωB97M-V single point in our DFT code, with a search for lower electronic states, 3 runs (192 to 196 atoms): 1,040 to 5,273 s each on 32 vCPUs (AMD EPYC, Intel Xeon).", "HSE06-D3(BJ) single point in our DFT code, with a search for lower electronic states (196 atoms): 23 s on one H100.", "ωB97M-V single point in our DFT code, with a search for lower electronic states (196 atoms): 84 s on one H100.", "search for a molecule's low forms with the learned potential OrbMol-v2, 7 runs (2 to 7 atoms): 9 to 22 s each on 8 vCPUs (AMD EPYC, Intel Xeon).", "r²SCAN+rVV10 relaxation of a molecule in our DFT code, with the learned potential OrbMol-v2 choosing the steps, 7 runs (2 to 8 atoms): 12 to 36 s each on 16 vCPUs (AMD EPYC, Intel Xeon).", "r²SCAN+rVV10 single point of a molecule in our DFT code, with a search for lower electronic states, 6 runs (2 to 5 atoms): 29 to 58 s each on 8 vCPUs (AMD EPYC, AMD EPYC 9755).", "rev-vdW-DF2 single point of a molecule in our DFT code, with a search for lower electronic states, 6 runs (2 to 5 atoms): 18 to 43 s each on 8 vCPUs (AMD EPYC, AMD EPYC 9755).", "RPBE single point of a molecule in our DFT code, with a search for lower electronic states, 6 runs (2 to 5 atoms): 9 to 18 s each on 8 vCPUs (AMD EPYC, AMD EPYC 9755).", "HSE06-D3(BJ) single point of a molecule in our DFT code, with a search for lower electronic states, 3 runs (2 to 4 atoms): 19 to 23 s each on 8 vCPUs (AMD EPYC).", "ωB97M-V single point of a molecule in our DFT code, with a search for lower electronic states, 3 runs (2 to 4 atoms): 59 to 66 s each on 8 vCPUs (AMD EPYC).", "HSE06-D3(BJ) single point of a molecule in our DFT code, with a search for lower electronic states, 2 runs (4 to 8 atoms): 41 to 76 s each on 16 vCPUs (AMD EPYC 9755).", "ωB97M-V single point of a molecule in our DFT code, with a search for lower electronic states, 2 runs (4 to 8 atoms): 110 to 151 s each on 16 vCPUs (AMD EPYC 9755).", "r²SCAN+rVV10 single point of a molecule in our DFT code, with a search for lower electronic states (8 atoms): 45 s on 16 vCPUs (Intel Xeon).", "rev-vdW-DF2 single point of a molecule in our DFT code, with a search for lower electronic states (8 atoms): 29 s on 16 vCPUs (Intel Xeon).", "RPBE single point of a molecule in our DFT code, with a search for lower electronic states (8 atoms): 16 s on 16 vCPUs (Intel Xeon).", "HSE06-D3(BJ) single point of a molecule in our DFT code, with a search for lower electronic states, 2 runs (5 atoms): 11 s each on one H200.", "ωB97M-V single point of a molecule in our DFT code, with a search for lower electronic states (5 atoms): 17 s on one H100.", "ωB97M-V single point of a molecule in our DFT code, with a search for lower electronic states (5 atoms): 17 s on one H200.", "r²SCAN+rVV10 single point of the bulk crystal in our DFT code, with a search for lower electronic states (8 atoms): 5 s on 16 vCPUs (AMD EPYC).", "rev-vdW-DF2 single point of the bulk crystal in our DFT code, with a search for lower electronic states (8 atoms): 5 s on 16 vCPUs (AMD EPYC).", "RPBE single point of the bulk crystal in our DFT code, with a search for lower electronic states (8 atoms): 4 s on 16 vCPUs (AMD EPYC).", "HSE06-D3(BJ) single point of the bulk crystal in our DFT code, with a search for lower electronic states (8 atoms): 56 s on 16 vCPUs (AMD EPYC).", "ωB97M-V single point of the bulk crystal in our DFT code, with a search for lower electronic states (8 atoms): 18 s on one H200."]}